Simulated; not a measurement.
{"formula": "LaYCuSi3", "space_group": "Fmmm", "property": "electric field gradients and quadrupole couplings", "method": {"name": "r²SCAN", "program": "dft", "known_error": "In our tests on 74 crystals, 83 quadrupole couplings of various elements lay typically 10% from the measured ones, and within 25% four times in five, though small ones can be far off."}, "notes": ["The gradients are for atoms at rest. Vzz is the tensor's principal value of largest size. A coupling is the size of eQVzz/h, for the isotope's tabulated quadrupole moment Q (Stone, IAEA, INDC(NDS)-0833, 2021). A site's number counts its element's sites in the structure's order."], "caution": "Some of these results are doubtful; see the notes after them.", "values": {"sites": {"La": {"Vzz_1e21_V_per_m2": -1.4, "asymmetry": 0.43, "isotope": "139La", "quadrupole_coupling_size_MHz": 6.97, "highest_NQR_line_MHz": 1.47}, "Y": {"Vzz_1e21_V_per_m2": -1.01, "asymmetry": 0.96}, "Cu": {"Vzz_1e21_V_per_m2": 0.81, "asymmetry": 0.35, "Vzz_axis": "along b", "isotope": "63Cu", "quadrupole_coupling_size_MHz": 4.3, "highest_NQR_line_MHz": 2.19}, "Si1": {"Vzz_1e21_V_per_m2": 2.58, "asymmetry": 0.23}, "Si2": {"Vzz_1e21_V_per_m2": 2.85, "asymmetry": 0.2}}}, "structure": {"cell": {"a": 8.07, "b": 8.578, "c": 13.932}, "sites": [["La", "8h", 0, 0.2442, 0], ["Y", "8f", 0.25, 0.25, 0.25], ["Cu", "8i", 0, 0, 0.3324], ["Si", "8i", 0, 0, 0.1711], ["Si", "16n", 0.2451, 0, 0.4136]], "relaxed_in": "r²SCAN", "starting_structure": "a calculated one from the Open Quantum Materials Database"}, "ground_state": {"method": "r²SCAN", "program": "dft", "energy_above_hull_meV_per_atom": 8, "magnetic_order": "none"}, "notes_on_the_results": {"notes": ["At Cu, a coarser mesh of k-points changes the gradient by 8%.", "By Löwdin's projections, Cu's d orbitals hold 9.68 electrons, and dxy + dx²−y² − (dxz + dyz)/2 − dz² is −0.08, with z along the axis of Vzz. These counts move charge from anions to cations, so they compare only between sites with like neighbours, and to about 0.03 electron. A positive imbalance makes Vzz more positive, but uneven p orbitals, which aren't counted, often outweigh it.", "At La, Y, Si1 and Si2, a coarser mesh of k-points may change the gradient by up to a quarter, or by 0.04 × 10²¹ V/m² where it is small.", "Where the asymmetry is near 1, Vzz's sign and axis say little."]}, "run_times": {"this_property": ["r²SCAN single point with electric field gradients (12 atoms, 864 k-points): 21 s on 16 vCPUs (AMD EPYC).", "r²SCAN single point with electric field gradients (12 atoms, 360 k-points): 24 s on 4 vCPUs (AMD EPYC).", "r²SCAN single point (12 atoms, 360 k-points): 34 s on 4 vCPUs (AMD EPYC).", "Together these used 9.5 vCPU-minutes."]}}